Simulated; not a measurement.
{"formula": "Fe4CoPtSi2", "space_group": "P-4m2", "property": "electric field gradients and quadrupole couplings", "method": {"name": "r²SCAN", "program": "dft", "known_error": "These runs use the DFT code's usual PAW data, as the ground state did."}, "notes": ["The gradients are for atoms at rest. Vzz is the tensor's principal value of largest size. A coupling is the size of eQVzz/h, for the isotope's tabulated quadrupole moment Q (Stone, IAEA, INDC(NDS)-0833, 2021). A site's number counts its element's sites in the structure's order.", "Spin–orbit coupling is left out, which can move the gradients at and beside Pt. In our tests it moved some heavy elements' by next to nothing, and Bi's in Bi₂Se₃ by over half.", "We haven't compared a gradient at Pt with measurement, so the known error doesn't cover it.", "The gradients are those of the magnetic state, whose order, uneven filling of the orbitals or slight distortion can give a site a gradient or an asymmetry that the structure's symmetry forbids. Where it makes a site's atoms differ, the largest is given. An NQR line leaves out the hyperfine field of that order, which would split it.", "The remaining notes are on the crystal's structure and ground state.", "r²SCAN puts the magnetic metals Cr, Fe and Co too low in energy beside many of their compounds, so one that has been made can seem unstable, most of all where that element is among its competing phases.", "r²SCAN can give a metal moments that are too large, or that the real one lacks, and can choose the wrong order."], "values": {"sites": {"Fe1": {"Vzz_1e21_V_per_m2": 1.59, "asymmetry": 0.0}, "Fe2": {"Vzz_1e21_V_per_m2": -0.06, "asymmetry": 0.0}, "Fe3": {"Vzz_1e21_V_per_m2": 0.42, "asymmetry": 0.08}, "Co": {"Vzz_1e21_V_per_m2": -1.06, "asymmetry": 0.0, "isotope": "59Co", "quadrupole_coupling_size_MHz": 10.8, "highest_NQR_line_MHz": 2.32}, "Pt": {"Vzz_1e21_V_per_m2": 3.86, "asymmetry": 0.0, "Vzz_axis": "along c"}, "Si": {"Vzz_1e21_V_per_m2": 0.15, "asymmetry": 0.35}}}, "structure": {"cell": {"a": 4.036, "c": 5.763}, "sites": [["Fe", "1a", 0, 0, 0], ["Fe", "1c", 0.5, 0.5, 0.5], ["Fe", "2g", 0, 0.5, 0.2309], ["Co", "1b", 0.5, 0.5, 0], ["Pt", "1d", 0, 0, 0.5], ["Si", "2g", 0, 0.5, 0.762]], "relaxed_in": "r²SCAN", "starting_structure": "a calculated one from the Open Quantum Materials Database"}, "ground_state": {"method": "r²SCAN", "program": "dft", "energy_above_hull_meV_per_atom": 37, "magnetic_order": "ferromagnetic"}, "notes_on_the_results": {"notes": ["By Löwdin's projections in the DFT code, Pt's d orbitals hold 8.99 electrons, and dxy + dx²−y² − (dxz + dyz)/2 − dz² is +0.03, with z along the axis of Vzz. These counts move charge from anions to cations, so they compare only between sites with like neighbours, and to about 0.03 electron. A positive imbalance makes Vzz more positive, but uneven p orbitals, which aren't counted, often outweigh it.", "The gradient at Pt is what is left of large parts that cancel.", "At Fe1, Fe2, Fe3, Co and Si, a coarser mesh of k-points may change the gradient by up to a quarter, or by 0.04 × 10²¹ V/m² where it is small."]}, "run_times": {"this_property": ["r²SCAN single point with electric field gradients (8 atoms, 4,000 k-points, spin-polarised): 1.8 min on 16 vCPUs (Intel Xeon).", "r²SCAN single point with electric field gradients on a coarser k-mesh as a check (8 atoms, 1,936 k-points, spin-polarised): 2.1 min on 4 vCPUs (Intel Xeon).", "r²SCAN single point (8 atoms, 864 k-points, spin-polarised): 3.0 min on 4 vCPUs (Intel Xeon).", "Together these used 49 vCPU-minutes."]}}